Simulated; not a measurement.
{"conductor": "Cu (fcc)", "grain_boundary": "asymmetric 52.2° boundary (3 -4 0)/(2 -11 10) (Σ75)", "guest": "S", "series": ["One S atom in each repeat of the asymmetric 52.2° boundary (3 -4 0)/(2 -11 10) (Σ75) of Cu (fcc)"], "method_of_the_energies": "Plane-wave PAW DFT in our DFT code, at 0 K, without vibrations or spin–orbit coupling. The periodic cell has 251 atoms, and two boundaries about 15 Å apart, which an inversion makes alike. r²SCAN relaxed its atoms (to 0.015 eV/Å, on a coarser mesh, and without the program's test for saddles) and its third vector. The energies are single points on a mesh of 20 k-points in the whole zone, in a single layer along the normal, with a Gaussian smearing of 0.15 eV extrapolated to none, and with the search for lower electronic states on. Those in PBEsol and RPBE are on r²SCAN's structures, scaled evenly to each method's own bulk volume. The plane waves fade out smoothly around 540 eV in r²SCAN, 510 eV in PBEsol and 510 eV in RPBE. The segregation energy is the cost of moving the guest to the boundary from the perfect crystal, so a negative one favours the boundary. In the perfect crystal the guest has the lowest of 3 forms that r²SCAN relaxed, in holes that a learned potential proposed or in an atom's place. That cell is fixed, and has 144 sites and 78 k-points. Any of the host's atoms that are gained or lost count at the bulk's energy. The clean boundary has the same cutoffs and k-points.", "method_of_the_resistance": "Landauer transmission at zero bias between two semi-infinite perfect crystals, from plane-wave PAW DFT in our DFT code, in r²SCAN, PBEsol and LAK (the meta-GGA of Lebeda, Aschebrock and Kümmel), all on one structure. The junction's potential comes from a slab of 379 atoms, with about 15 Å or more of each crystal, k-points that span 38 Å or more, a Gaussian smearing of 0.1 eV and no search for lower electronic states. Each crystal's potential comes from a bulk run of its own. The plane waves fade out smoothly around 540 eV in r²SCAN, 510 eV in PBEsol and 570 eV in LAK. The conductance per area, G, is averaged over the electrons' energies at 300 K, with the atoms at rest, and is summed over 62 inequivalent k-points in r²SCAN, on a fixed mesh of 12×10. With G₁ and G₂ the perfect crystals' ballistic conductances, the specific resistance is 1/G − (1/G₁ + 1/G₂)/2, a formula that takes the arriving electrons' directions to be randomised. 1 fΩ m² is 10⁻¹⁵ Ω m². The junction is one boundary of the periodic cell, cut midway to the next on each side, and not relaxed again. The program's second, refined self-consistent run was left out.", "structure_found_by": "The clean boundary is the lowest that r²SCAN relaxed after a search on learned potentials. The learned potential PET-MAD relaxed one S atom in each of 176 of the boundary's holes, which gave 62 unlike sites that lie within 4 Å of its plane and beside a disturbed atom. This series takes that potential's three lowest, and others spread evenly over its ranks. This one was number 21 from the lowest, and r²SCAN relaxed it, with no annealing. The guests repeat with the cell.", "tests": "For three lone O and C atoms at such boundaries in Ru and Cu, finer meshes at the boundary changed the segregation energy by at most 0.025 eV (2.5%). A finer sum over k-points, with 15 Å of each crystal in place of 11, changed the added resistance by at most 3% of itself. Thicker grains weren't tested with a guest. Without one, grains about 1.7 times as thick changed the resistance by 7% in MoSi2, by 4% in Cu and by under 2% in seven other conductors. On 15 ordered grain boundaries in 11 conductors, 25 Å of each crystal in the slab changed the resistance by at most 0.5%. As a second code, SIESTA with TBtrans repeated 21 of our smaller general boundaries and faults in PBEsol, on the same structures and by the same formula. Of those, 9 had guests, and all were drawn at random. Our DFT code's whole resistance differed from SIESTA's by a median 0.9%, and by at most 19%.", "lab_check": "We found no usable measurement of what a known amount of an impurity adds to a boundary's resistance. On elemental metals' clean boundaries this method missed its lab check, as in earlier studies, since real polycrystals resisted up to several times as much. These energies haven't been compared with measurements.", "geometry": {"chosen": "At random, from the boundaries with unlike planes on the two sides that fit a small periodic cell, are turned by over 15° and lie over 10° from a symmetric one, leaving out those near Σ3 to Σ11. It stands for a general boundary, but isn't a draw from a real film's.", "lower grain": {"plane": "(3 -4 0)", "along_x": "[4 3 1]"}, "upper grain": {"plane": "(2 -11 10)", "along_x": "[5 0 -1]"}, "disorientation_deg": 52.2, "that_smallest_equivalent_rotation's_axis_from_the_boundary's_normal_deg": 90, "sigma": 75, "largest_strain_of_either_grain_in_the_plane_percent": 0.0, "r²SCAN_lattice_constants_A": [3.576, 3.576, 3.576]}, "doubts": ["Some of these results are doubtful; see the notes after them."], "guests_per_nm2": 1.04, "segregation_energy_eV": {"r²SCAN": -0.55, "PBEsol": -0.48, "RPBE": -0.44}, "resistance": {"r²SCAN": {"specific_resistance_fOhm_m2": 0.308, "conductance_per_fOhm_m2": 0.8593, "perfect_crystal's_ballistic_conductance_per_fOhm_m2": 1.17, "percent_of_channels_reflected": 26.4, "percent_that_must_reflect_for_want_of_a_channel_at_the_same_wavevector_of_this_cell": 3.0, "change_in_the_resistance_on_every_other_k_point_percent": 0.2}, "PBEsol": {"specific_resistance_fOhm_m2": 0.302, "conductance_per_fOhm_m2": 0.8636, "perfect_crystal's_ballistic_conductance_per_fOhm_m2": 1.17, "percent_of_channels_reflected": 26.1, "percent_that_must_reflect_for_want_of_a_channel_at_the_same_wavevector_of_this_cell": 3.0, "change_in_the_resistance_on_every_other_k_point_percent": 0.1}, "LAK": {"specific_resistance_fOhm_m2": 0.317, "conductance_per_fOhm_m2": 0.8517, "perfect_crystal's_ballistic_conductance_per_fOhm_m2": 1.17, "percent_of_channels_reflected": 27.0, "percent_that_must_reflect_for_want_of_a_channel_at_the_same_wavevector_of_this_cell": 3.0, "change_in_the_resistance_on_every_other_k_point_percent": 0.1}}, "its_range_across_methods_as_percent_of_their_mean": 4.6, "resistivity_that_one_such_boundary_across_a_line_every_10_nm_would_add_uOhm_cm": {"r²SCAN": 3.08, "PBEsol": 3.02, "LAK": 3.17}, "the_clean_boundary": {"r²SCAN_energy_J_m2": 0.93, "specific_resistance_fOhm_m2": {"r²SCAN": 0.196, "PBEsol": 0.195, "LAK": 0.202}}, "added_resistance": {"fOhm_m2": {"r²SCAN": 0.112, "PBEsol": 0.107, "LAK": 0.115}, "as_percent_of_the_clean": {"r²SCAN": 57.1, "PBEsol": 55.0, "LAK": 56.9}, "agreement": "Every method has the resistance rise.", "fOhm_m2_on_every_other_k_point": {"r²SCAN": 0.11, "PBEsol": 0.105, "LAK": 0.114}}, "the_boundary": {"about": "In r²SCAN, against the perfect crystal with as many atoms. An atom is disturbed if its dozen or so nearest neighbours lie, as a root mean square, over 0.25 Å from their places on either side. Those counts, the distances and the holes are of the host's atoms alone. A guest's neighbours reach to 1.25 times its shortest bond to another element, allowing for the atoms' sizes.", "guests": [{"height_over_the_boundary's_plane_A": -1.4, "neighbours_A": [["Cu", 2.44], ["Cu", 2.44], ["Cu", 2.45], ["Cu", 2.47], ["Cu", 2.47], ["Cu", 2.51], ["Cu", 2.52], ["Cu", 2.55], ["Cu", 2.55], ["Cu", 3.03]], "Voronoi_volume_A3": 12.7, "Bader_charge_e": -0.76}], "the_guest_in_the_bulk": {"sort": "in an atom's place", "neighbours_A": [["Cu", 2.55], ["Cu", 2.56], ["Cu", 2.56], ["Cu", 2.56], ["Cu", 2.56], ["Cu", 2.56], ["Cu", 2.56], ["Cu", 2.57], ["Cu", 2.57], ["Cu", 2.57], ["Cu", 2.57], ["Cu", 2.57]], "Voronoi_volume_A3": 11.9, "Bader_charge_e": -0.75}, "farthest_that_a_host_atom_moved_A": 3.16, "with_the_guests": {"repeat's_area_A2": 95.9, "excess_volume_A3_per_A2": 0.39, "disturbed_atoms_per_nm2": 44.8, "thickness_of_their_layer_A": 7.9, "change_in_pairs_within_3.05_A_per_nm2": {"Cu–Cu": -18.8}, "shortest_distances_A": {"Cu–Cu": {"here": 2.31, "in_the_bulk": 2.53}}, "roomiest_hole's_distance_to_its_atoms_A": {"here": 2.45, "in_the_bulk": 1.79}}, "clean": {"repeat's_area_A2": 95.9, "excess_volume_A3_per_A2": 0.21, "disturbed_atoms_per_nm2": 38.6, "thickness_of_their_layer_A": 5.9, "change_in_pairs_within_3.05_A_per_nm2": {"Cu–Cu": -10.4}, "shortest_distances_A": {"Cu–Cu": {"here": 2.29, "in_the_bulk": 2.53}}, "roomiest_hole's_distance_to_its_atoms_A": {"here": 2.0, "in_the_bulk": 1.79}}}, "structure": {"repeat_in_the_plane_A": [[9.1162, 0.0, 0.0], [2.1037, 10.5187, 0.0]], "lower_crystal": {"fills_the_heights_below_A": -0.179, "vectors_A": [[0.7012, 3.5062, 0.0], [-8.415, 3.5062, 0.0], [-2.4544, 0.4909, 0.3576]], "atoms_A": [["Cu", 9.817, 3.506, 0.0]]}, "atoms_between_A": [["Cu", 0.689, 3.5, 0.0], ["Cu", 0.0, 0.0, 0.0], ["Cu", 1.415, 7.019, 0.0], ["Cu", 8.082, 7.52, 0.345], ["Cu", 6.666, 0.482, 0.368], ["Cu", 7.356, 3.981, 0.374], ["Cu", 4.897, 4.475, 0.686], ["Cu", 4.195, 0.967, 0.715], ["Cu", 5.624, 8.023, 0.721], ["Cu", 2.454, 4.982, 1.062], ["Cu", 3.16, 8.499, 1.062], ["Cu", 1.735, 1.456, 1.091], ["Cu", 9.826, 8.982, 1.427], ["Cu", 9.128, 5.476, 1.446], ["Cu", 8.402, 1.942, 1.456], ["Cu", 6.669, 5.974, 1.75], ["Cu", 5.944, 2.424, 1.777], ["Cu", 7.375, 9.476, 1.804], ["Cu", 4.219, 6.478, 2.119], ["Cu", 3.475, 2.913, 2.147], ["Cu", 4.902, 9.956, 2.16], ["Cu", 1.041, 3.421, 2.495], ["Cu", 1.769, 6.97, 2.522], ["Cu", 2.435, 10.437, 2.528], ["Cu", 8.423, 7.459, 2.83], ["Cu", 7.731, 3.916, 2.865], ["Cu", 6.996, 0.396, 2.905], ["Cu", 5.234, 4.407, 3.094], ["Cu", 4.532, 0.877, 3.232], ["Cu", 5.991, 7.958, 3.237], ["Cu", 2.813, 4.928, 3.55], ["Cu", 3.498, 8.438, 3.554], ["Cu", 2.078, 1.339, 3.641], ["Cu", 9.532, 5.45, 3.962], ["Cu", 10.105, 8.918, 3.971], ["Cu", 8.744, 1.85, 3.991], ["Cu", 7.008, 5.893, 4.171], ["Cu", 6.308, 2.356, 4.241], ["Cu", 7.682, 9.406, 4.403], ["Cu", 4.574, 6.388, 4.598], ["Cu", 3.805, 2.825, 4.639], ["Cu", 5.236, 9.894, 4.746], ["Cu", 1.41, 3.337, 4.917], ["Cu", 2.715, 10.342, 5.071], ["Cu", 2.125, 6.975, 5.097], ["Cu", 8.651, 7.322, 5.31], ["Cu", 8.206, 3.899, 5.331], ["Cu", 5.554, 4.317, 5.432], ["Cu", 7.284, 0.37, 5.525], ["Cu", 4.837, 0.895, 5.698], ["Cu", 6.295, 7.868, 5.883], ["Cu", 3.139, 4.801, 5.995], ["S", 3.906, 8.321, 6.072], ["Cu", 2.438, 1.285, 6.287], ["Cu", 10.074, 8.806, 6.548], ["Cu", 9.107, 1.735, 6.553], ["Cu", 7.11, 5.643, 6.577], ["Cu", 9.901, 5.587, 6.605], ["Cu", 6.801, 2.524, 6.667], ["Cu", 7.753, 9.502, 7.106], ["Cu", 4.746, 6.273, 7.18], ["Cu", 1.57, 3.354, 7.253], ["Cu", 2.856, 10.014, 7.539], ["Cu", 4.931, 3.812, 7.61], ["Cu", 8.342, 7.23, 7.737], ["Cu", 8.447, 4.067, 7.915], ["Cu", 2.503, 7.393, 7.94], ["Cu", 5.358, 1.205, 7.966], ["Cu", 5.48, 10.395, 8.184], ["Cu", 7.72, 0.602, 8.336], ["Cu", 2.897, 4.99, 8.419], ["Cu", 6.098, 7.987, 8.492], ["Cu", 3.278, 2.367, 8.582], ["Cu", 6.455, 5.485, 8.861], ["Cu", 9.722, 8.7, 8.991], ["Cu", 6.698, 2.919, 9.092], ["Cu", 9.88, 6.009, 9.173], ["Cu", 1.353, 1.095, 9.229], ["Cu", 3.921, 9.003, 9.486], ["Cu", 1.153, 3.558, 9.558], ["Cu", 4.323, 6.569, 9.663], ["Cu", 7.511, 9.692, 9.731], ["Cu", 4.635, 4.072, 10.001], ["Cu", 7.847, 7.151, 10.14], ["Cu", 4.964, 1.595, 10.209], ["Cu", 8.155, 4.591, 10.375], ["Cu", 11.012, 10.143, 10.421], ["Cu", 8.516, 2.092, 10.423], ["Cu", 2.191, 7.585, 10.547], ["Cu", 3.171, 0.103, 10.829], ["Cu", 2.539, 5.132, 10.864], ["Cu", 5.735, 8.161, 11.002], ["Cu", 2.864, 2.611, 11.019], ["Cu", 6.068, 5.658, 11.3], ["Cu", 6.81, 0.63, 11.41], ["Cu", 9.224, 8.686, 11.477], ["Cu", 6.421, 3.149, 11.517], ["Cu", 9.551, 6.163, 11.713], ["Cu", 1.131, 1.146, 11.924], ["Cu", 0.764, 3.657, 11.964], ["Cu", 3.601, 9.154, 11.994], ["Cu", 3.962, 6.681, 12.167], ["Cu", 7.108, 9.726, 12.382], ["Cu", 4.29, 4.18, 12.434], ["Cu", 4.638, 1.676, 12.553], ["Cu", 7.467, 7.219, 12.622], ["Cu", 7.802, 4.707, 12.874], ["Cu", 10.626, 10.196, 12.959], ["Cu", 8.16, 2.177, 12.975], ["Cu", 1.847, 7.705, 13.071], ["Cu", 2.182, 5.21, 13.325], ["Cu", 2.884, 0.198, 13.437], ["Cu", 2.521, 2.703, 13.476], ["Cu", 5.374, 8.232, 13.528], ["Cu", 5.703, 5.729, 13.774], ["Cu", 6.415, 0.716, 13.968], ["Cu", 6.055, 3.22, 13.973], ["Cu", 8.857, 8.75, 13.998], ["Cu", 9.206, 6.245, 14.211], ["Cu", 9.537, 3.731, 14.435], ["Cu", 0.789, 1.226, 14.476], ["Cu", 3.263, 9.25, 14.499], ["Cu", 3.604, 6.754, 14.658], ["Cu", 3.939, 4.248, 14.9], ["Cu", 6.754, 9.782, 14.957], ["Cu", 4.287, 1.752, 15.0], ["Cu", 7.109, 7.272, 15.113]], "upper_crystal": {"fills_the_heights_above_A": 15.232, "vectors_A": [[9.1162, 0.0, 0.0], [2.1037, 10.5187, 0.0], [0.3506, -2.5011, 0.1192]], "atoms_A": [["Cu", 7.102, 7.267, 15.172]]}}, "notes_on_the_results": {"doubts": ["The host has changed its form, which the added resistance includes. With the guests taken out again, r²SCAN relaxes it to 1.17 eV a repeat above the clean form, where it has 0.225 fΩ m² against the clean form's 0.196."]}, "run_times": ["relaxations of the guest in the boundary's holes, on the learned potential PET-MAD (251 atoms): 1,486 s on 32 vCPUs (AMD EPYC).", "r²SCAN relaxation of the boundary with its guest, in our DFT code (251 atoms): 16 s on one H100.", "r²SCAN single points of the grains' perfect crystals, in our DFT code, 2 runs (1 atoms): 8 to 14 s each on one H200.", "r²SCAN relaxation of the clean boundary, in our DFT code (249 atoms): 11 s on one H200.", "relaxations of the guest in the perfect crystal's holes, on the learned potential PET-MAD (145 atoms): 203 s on 32 vCPUs (AMD EPYC).", "r²SCAN relaxation of the guest in the perfect crystal, in our DFT code, 3 runs (144 to 145 atoms): 15 to 19 s each on one H200.", "r²SCAN single point of the perfect supercell, in our DFT code (144 atoms): 45 s on 16 vCPUs (AMD EPYC).", "r²SCAN single point of the guest in the perfect crystal, in our DFT code (144 atoms): 100 s on one H200.", "r²SCAN single point of the perfect supercell, in our DFT code (144 atoms): 127 s on one H200.", "PBEsol relaxation of the bulk, in our DFT code (1 atoms): 6 s on 16 vCPUs (AMD EPYC).", "PBEsol single point of the guest in the perfect crystal, in our DFT code (144 atoms): 51 s on one H200.", "PBEsol single point of the perfect supercell, in our DFT code (144 atoms): 35 s on one H200.", "RPBE relaxation of the bulk, in our DFT code (1 atoms): 6 s on 16 vCPUs (AMD EPYC).", "RPBE single point of the guest in the perfect crystal, in our DFT code (144 atoms): 71 s on one H200.", "RPBE single point of the perfect supercell, in our DFT code (144 atoms): 41 s on one H200.", "r²SCAN single point of the bicrystal with its guests, in our DFT code, in which at least one calculation stopped for want of memory: 4,405 s on 32 vCPUs (AMD EPYC 9755).", "r²SCAN single point of the bicrystal with its guests, in our DFT code (251 atoms): 102 s on one H100.", "PBEsol single point of the bicrystal with its guests, in our DFT code (251 atoms): 1,324 s on 32 vCPUs (AMD EPYC 9755).", "PBEsol single points of the grains' perfect crystals, in our DFT code (1 atoms): 14 s on one H200.", "RPBE single point of the bicrystal with its guests, in our DFT code, in which at least one calculation stopped for want of memory: 1,327 s on 32 vCPUs (Intel Xeon).", "RPBE single point of the bicrystal with its guests, in our DFT code (251 atoms): 50 s on one H100.", "RPBE single points of the grains' perfect crystals, in our DFT code (1 atoms): 12 s on one H200.", "r²SCAN single point of the bicrystal, in our DFT code (249 atoms): 128 s on one H200.", "PBEsol single point of the bicrystal, in our DFT code (249 atoms): 43 s on one H200.", "RPBE single point of the bicrystal, in our DFT code (249 atoms): 45 s on one H200.", "r²SCAN transmission in our DFT code, 2 runs (378 to 379 atoms): 268 to 286 s each on one H100.", "PBEsol transmission in our DFT code (379 atoms): 256 s on one H100.", "LAK transmission in our DFT code (379 atoms): 311 s on one H100.", "r²SCAN transmission in our DFT code (378 atoms): 236 s on one H200.", "PBEsol transmission in our DFT code (378 atoms): 226 s on one H200.", "LAK transmission in our DFT code (378 atoms): 264 s on one H200.", "r²SCAN relaxation of the boundary with its guests taken out again, in our DFT code (249 atoms): 450 s on 16 vCPUs (Intel Xeon 6975P-C)."]}